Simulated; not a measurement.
{"material": "amorphous Ge₃₆S₆₄", "family": "selector and phase-change alloys", "design": {"base": "S", "second": "Ge", "second_percent": 36, "third": null, "third_percent": 0, "fourth": null, "fourth_percent": 0}, "nominal_atomic_percent": {"Ge": 36.0, "S": 64.0}, "method": "One cell of this glass, which learned potentials quenched from the melt and DFT then relaxed. One cell's values scatter about the glass's. The melts were cooled under a load, which was chosen to bring six trial glasses near their measured densities. So fast a quench leaves more disorder than a real glass has, and the composition may really crystallise or unmix. VASP then calculated the cells in r²SCAN+rVV10 at one k-point, without spin. A cell counts as relaxed if no force is over 0.15 eV/Å. A learned potential proposes how the ions follow a strain or a field, and directions in which it slides are pinned. That can leave one cell's modulus a fifth too high. The moduli are Voigt's averages, an upper bound. Neighbours are counted within 0.4 Å of the sum of their covalent radii but not across four-membered rings, and their means are over the atoms. The mean bond length averages each kind of bond's median. The formation energy is from the elements' crystals and molecules, whose runs had their own cutoff and k-meshes, with no correction. The electrons' responses are plain r²SCAN's. The spectrum is of independent electrons on a finer mesh, with the empty bands raised by HSE06's shift. Tauc's line is fitted where α is 100,000 to 400,000 per cm. The index is at 1550 nm, from that spectrum alone. The index leaves out the defects' absorption, below the Tauc gap or under 0.25 eV in r²SCAN. A nearly gapless cell's index can be a fifth from the others'.", "check_against_measurements": {"summary": "Against measurements on chalcogenide films and glasses, this method's mean error, and its root-mean-square error in a change, were: density 3% low and 4% (32 cases, and 1 with no value); Young's modulus 14% low and 20% (32 cases); index 7% high and 11% (18 cases); dielectric constant κ 4% high and 24% (8 cases, and 2 with no value); Tauc gap 22% low and 29% (27 cases). Over amorphous materials of all sorts, they were 1% high and 2% for 50 bond lengths, and 1% high and 13% for 53 coordination numbers. Between like materials the Tauc gap did no better than predicting no change. There were too few cases to judge dielectric constant κ. No formation energy or thermal conductivity was compared.", "properties": {"density": {"bar": "met", "least_change_taken_as_resolved": "10%"}, "Young's modulus": {"bar": "missed, with an error in a change of 20%, against a bar of 13% and 44% for predicting no change", "least_change_taken_as_resolved": "22%"}, "refractive index": {"bar": "missed, with an error in a change of 11%, against a bar of 3.5% and 22% for predicting no change", "least_change_taken_as_resolved": "13%"}, "mean bond length": {"bar": "missed, with an error in a change of 2.7% among films, against a bar of 2% and 22% for predicting no change", "least_change_taken_as_resolved": "4%"}, "mean coordination number": {"bar": "missed, with an error in a change of 13% (15% among films), against a bar of 10% and 69% for predicting no change", "least_change_taken_as_resolved": "17%"}}, "failed": {"Tauc gap, between like materials": "an error in a change of 29%, against a bar of 9% and 24% for predicting no change"}}, "atoms_in_the_cell": {"Ge": 36, "S": 64}, "density_g_per_cm3": 2.691, "youngs_modulus_gpa": 16.497, "mean_coordination": 2.7, "mean_bond_length_angstrom": 2.239, "formation_energy_ev_per_atom": -0.288, "static_dielectric_constant": 6.616, "refractive_index": 2.088, "tauc_gap_ev": 2.672, "bulk_modulus_gpa": 10.777, "shear_modulus_gpa": 6.626, "electronic_dielectric_constant": 4.31, "hse06_gap_between_levels_at_gamma_ev": 2.371, "failures": [], "structure_from_the_learned_potential": {"cubic_cell_side_angstrom": 14.074, "positions_angstrom": {"Ge": [[0.516, 10.04, 2.9], [4.211, 9.089, 12.282], [4.055, 0.103, 11.291], [12.245, 5.362, 11.576], [1.261, 2.056, 1.989], [9.003, 6.879, 11.239], [2.908, 2.34, 8.605], [6.36, 2.349, 11.348], [5.599, 6.808, 0.455], [9.46, 3.472, 4.82], [5.354, 13.34, 3.286], [0.602, 10.598, 6.176], [13.952, 1.715, 10.26], [5.387, 0.193, 8.151], [7.346, 5.766, 6.28], [12.961, 8.273, 0.472], [1.525, 1.403, 13.252], [12.203, 2.58, 3.152], [3.991, 10.966, 1.025], [11.159, 10.635, 2.125], [13.843, 9.384, 8.706], [8.533, 12.849, 1.826], [6.606, 8.906, 6.901], [7.201, 11.499, 7.958], [7.721, 1.678, 3.213], [8.531, 14.043, 9.682], [4.936, 5.957, 11.334], [13.199, 4.681, 0.632], [6.157, 7.686, 3.69], [11.664, 8.583, 11.148], [4.297, 5.437, 7.965], [7.902, 9.548, 1.223], [2.303, 7.505, 9.938], [10.001, 5.425, 1.048], [11.184, 0.957, 10.058], [1.877, 13.021, 3.959]], "S": [[0.933, 8.557, 1.293], [12.117, 6.601, 1.727], [2.908, 2.491, 0.538], [7.412, 12.463, 3.702], [6.736, 13.287, 6.731], [4.904, 11.044, 12.932], [5.921, 0.316, 12.403], [4.735, 13.162, 1.206], [8.107, 6.964, 4.509], [3.891, 12.325, 4.668], [9.586, 9.143, 2.601], [5.278, 4.913, 6.025], [14.001, 0.88, 0.643], [5.47, 10.188, 8.309], [7.96, 3.891, 3.203], [3.735, 7.892, 0.034], [12.623, 10.372, 10.295], [11.46, 4.303, 4.511], [7.884, 11.983, 10.032], [10.705, 12.774, 2.389], [8.19, 0.867, 1.173], [11.126, 6.808, 9.869], [5.717, 4.788, 9.593], [9.751, 8.958, 12.08], [1.104, 12.052, 2.09], [4.187, 12.926, 9.451], [5.185, 6.055, 2.521], [12.759, 9.624, 6.788], [1.181, 0.978, 8.627], [9.45, 0.936, 11.47], [2.713, 5.821, 11.327], [7.612, 7.7, 14.065], [0.229, 7.237, 9.177], [6.963, 1.517, 9.125], [2.359, 9.41, 11.09], [8.369, 10.249, 6.543], [9.327, 1.239, 4.722], [3.915, 2.295, 10.693], [5.719, 8.011, 11.055], [3.592, 7.532, 8.09], [12.088, 10.3, 0.143], [7.39, 7.155, 7.996], [6.106, 9.616, 2.515], [2.194, 13.553, 12.336], [8.151, 11.456, 0.109], [0.794, 2.956, 11.823], [4.191, 1.597, 6.969], [2.319, 4.359, 7.999], [12.176, 2.871, 9.505], [5.006, 8.49, 5.391], [13.295, 7.561, 12.438], [0.22, 3.932, 2.7], [10.202, 5.34, 12.711], [1.716, 9.409, 4.65], [0.378, 12.734, 5.587], [10.225, 0.098, 8.252], [5.732, 4.997, 13.192], [12.527, 9.921, 3.707], [1.61, 10.519, 8.163], [5.592, 1.429, 3.798], [12.902, 13.956, 10.962], [1.925, 1.192, 3.921], [11.287, 3.385, 1.027], [8.824, 4.225, 6.829]]}}, "structure_relaxed_by_dft": {"cubic_cell_side_angstrom": 14.226, "positions_angstrom": {"Ge": [[0.421, 10.11, 3.094], [4.294, 9.139, 12.384], [4.045, 0.167, 11.382], [12.432, 5.155, 11.622], [1.249, 1.98, 2.036], [9.306, 6.923, 11.282], [2.76, 2.27, 8.851], [7.067, 1.863, 11.745], [5.581, 6.819, 0.378], [9.446, 3.478, 4.623], [5.273, 13.408, 3.301], [0.543, 10.783, 6.362], [13.893, 2.17, 10.567], [5.34, 0.146, 8.304], [7.349, 5.751, 6.255], [13.253, 8.388, 0.477], [1.551, 1.396, 13.426], [12.254, 2.601, 2.8], [3.996, 10.998, 1.042], [11.239, 10.649, 2.19], [13.977, 9.544, 8.911], [8.501, 12.867, 1.85], [6.484, 8.903, 6.83], [7.139, 11.578, 7.761], [7.647, 1.608, 3.172], [8.725, 14.09, 9.632], [5.017, 6.005, 11.394], [13.612, 4.866, 0.388], [6.096, 7.647, 3.648], [12.089, 8.554, 11.523], [4.335, 5.349, 8.095], [7.946, 9.534, 1.279], [2.401, 7.602, 9.984], [10.174, 5.207, 0.563], [10.672, 2.013, 10.495], [1.827, 13.09, 4.026]], "S": [[0.941, 8.524, 1.631], [12.173, 6.639, 1.38], [2.956, 2.378, 0.651], [7.342, 12.546, 3.723], [6.568, 13.441, 6.707], [4.908, 11.102, 13.117], [5.862, 0.068, 12.585], [4.686, 13.219, 1.211], [8.044, 6.896, 4.418], [3.85, 12.355, 4.692], [9.711, 9.07, 2.544], [5.316, 4.779, 6.154], [14.199, 0.765, 0.664], [5.438, 10.233, 8.269], [7.851, 3.827, 3.066], [3.724, 7.936, 14.183], [12.663, 10.432, 10.479], [11.394, 4.339, 4.11], [8.155, 11.948, 9.7], [10.654, 12.767, 2.496], [8.168, 0.732, 1.157], [11.512, 6.883, 10.119], [5.81, 4.793, 9.704], [10.209, 8.673, 12.631], [0.995, 12.095, 2.194], [4.202, 13.0, 9.619], [5.089, 6.076, 2.428], [12.869, 9.793, 6.996], [0.891, 1.097, 9.005], [9.063, 0.434, 11.776], [2.784, 5.934, 11.405], [7.622, 7.707, 0.021], [0.287, 7.388, 9.303], [6.988, 1.367, 9.276], [2.571, 9.553, 11.046], [8.149, 10.281, 6.249], [9.256, 1.236, 4.683], [3.956, 2.301, 10.749], [5.841, 8.068, 11.183], [3.677, 7.489, 8.14], [12.37, 10.447, 0.293], [7.417, 7.205, 7.927], [6.178, 9.645, 2.625], [2.186, 13.732, 12.44], [8.141, 11.444, 0.149], [0.923, 3.112, 12.165], [3.98, 1.454, 7.165], [2.334, 4.341, 8.164], [12.839, 3.897, 9.647], [4.879, 8.309, 5.37], [13.947, 7.925, 12.656], [0.167, 3.836, 2.699], [10.1, 4.934, 12.429], [1.651, 9.559, 4.862], [0.355, 12.895, 5.702], [10.412, 0.558, 8.508], [5.757, 5.016, 13.268], [12.558, 9.997, 3.858], [1.571, 10.722, 8.342], [5.518, 1.353, 3.78], [12.463, 0.769, 11.418], [1.851, 1.105, 3.995], [11.729, 3.405, 0.516], [8.955, 4.294, 6.671]]}}, "run_times": ["melt and quench on a learned NEP in LAMMPS, and an anneal on PET-MAD-S 1.6, 6 runs (100 atoms): 823 to 1,492 s each on 4 vCPUs (AMD EPYC).", "r²SCAN+rVV10 relaxation in VASP, 6 runs (100 atoms): 269 to 1,756 s each on 16 vCPUs (AMD EPYC).", "r²SCAN response to a field in VASP, 4 runs (100 atoms): 1,073 to 2,188 s each on 16 vCPUs (AMD EPYC).", "r²SCAN+rVV10 force constants in VASP, 4 runs (100 atoms): 443 to 595 s each on 16 vCPUs (AMD EPYC).", "r²SCAN+rVV10 elastic constants in VASP, 6 runs (100 atoms): 751 to 1,053 s each on 16 vCPUs (AMD EPYC).", "HSE06 levels in VASP, 4 runs (100 atoms): 135 to 181 s each on 16 vCPUs (AMD EPYC, Intel Xeon).", "r²SCAN optical spectrum in VASP, 4 runs (100 atoms): 428 to 821 s each on 16 vCPUs (AMD EPYC, Intel Xeon)."]}